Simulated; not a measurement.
{"formula": "Ca3PtSn3Ge2", "space_group": "P-62m", "property": "optical response and colour of a metal", "method": {"name": "r²SCAN", "program": "dft", "known_error": "In our tests on 21 metals, its reflectance near 633 nm missed the measured one by 4 percentage points in the median, but by 19 to 28 in copper, TiN and AuAl₂, and in an earlier test by 38 in VN."}, "notes": ["The spectrum is that of independent particles, without local fields or spin–orbit coupling. The free electrons' damping isn't calculated, but taken as 0.1 eV. The transitions between bands are smeared by 0.1 eV, and their lifetimes, which would smooth peaks and dips, are left out.", "A reflectance is a flat surface's at normal incidence, and the colour is that of its mirror reflection in daylight. They and ε are means over polarisations. The film is free-standing and has that mean ε, and the sunlight is AM1.5G. The sphere is far smaller than the wavelength, and a value for a range is a mean over photon energy.", "The lowest plasmon is taken as the first energy at which ε₁ rises through zero with an ε₂ under 2, or under 5 if that zero is sharp. The strongest peak of energy loss can lie far higher. Over 8 eV ε₁ often grazes zero, so the plasmon can be many eV wide, and another zero could have counted. Its energy hasn't been tested against measurement."], "values": {"unscreened_plasma_energy_of_free_electrons_eV": 4.14, "least_unscreened_plasma_energy_over_polarisations_eV": 3.24, "polarisation_of_plasmon_and_onset": "across c", "lowest_plasmon_eV": 13.24, "interband_onset_eV": null, "reflectance_percent": {"450 nm": 54, "550 nm": 56, "633 nm": 57, "650 nm": 56}, "permittivity_at_633_nm": {"ε1": -0.09, "ε2": 25}, "interband_ε2": {"0.5 eV": 33, "0.75 eV": 25, "1 eV": 25, "1.25 eV": 19, "1.5 eV": 30, "2 eV": 25, "3 eV": 12, "5 eV": 7.9}, "plasmonic_quality_−ε1/ε2_at_633_nm": 0.0, "colour_CIELAB": {"L*": 79, "a*": 2, "b*": 2, "C*": 3}, "sunlight_absorbed_by_an_opaque_piece_percent": 43, "daylight_through_a_10_nm_film_percent": 22, "width_of_hyperbolic_range_eV": 0.0, "absorption_of_a_small_sphere_in_water_um2_per_um3": {"400 to 700 nm": 14, "700 to 1350 nm": 4.8}, "mean_interband_ε2_from_800_to_2500_nm": 25}, "structure": {"cell": {"a": 7.512, "c": 4.373}, "sites": [["Ca", "3f", 0.4093, 0, 0], ["Pt", "1a", 0, 0, 0], ["Sn", "3g", 0.7566, 0, 0.5], ["Ge", "2d", "1/3", "2/3", 0.5]], "relaxed_in": "r²SCAN", "starting_structure": "a calculated one from the Alexandria database"}, "ground_state": {"method": "r²SCAN", "program": "dft", "energy_above_hull_meV_per_atom": 41, "magnetic_order": "none"}, "notes_on_the_results": {"notes": ["The free electrons' plasma energy is 4.14 eV (4.5 across c and 3.2 along c). The plasmon is given for light polarised across c, where the crystal conducts best. That polarisation's ε₁ first rises through zero at 1.22 eV, but with an ε₂ of 26 that is too damped to count as a plasmon. The lowest zero that is sharp, or has little loss, is the plasmon at 13.24 eV.", "Up to 8 eV, the mean ε₂ of the transitions between bands has a local peak of 30 at 1.6 eV. For light polarised across c, the ε₂ of the transitions between bands is already over 1 at 0.3 eV, the lowest energy that is looked at, so no onset is given. A clear window, in which it stays under 1 just above the plasmon, is looked for only where the plasmon lies under 5 eV.", "At 633 nm, by axis, ε is −0.10 + 30i across c and −0.06 + 15i along c. Depending on the polarisation, it reflects 60% across c and 49% along c, a contrast of 11 points.", "The absorption of a small sphere of it in water has no strong, clear peak between 0.5 and 5 eV, but rises to 70 μm² per μm³ by 5 eV. The sphere's plasmon needs ε₁ near −3.5 and a small ε₂.", "From 1.97 eV to 4.63 eV, ε₁ is negative for one polarisation and positive for another, and that is the widest of several such stretches. But to count as hyperbolic it has to be larger in size than ε₂ in both, and no such range is 0.05 eV wide. Within that stretch it comes nearest at 3.20 eV, where ε is −7.0 + 12i across c and 5.8 + 10i along c."]}, "run_times": {"this_property": ["r²SCAN single point with independent-particle optics (9 atoms, 360 k-points, 141 bands, k·p interpolation between the k-points): 1.9 min on 4 vCPUs (AMD EPYC)."]}}